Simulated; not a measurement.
{"formula": "SiBiP", "space_group": "Cc", "property": "relaxed structure and formation energy", "method": {"name": "r²SCAN+rVV10", "program": "our DFT code", "known_error": "On layered crystals in our tests, it missed measured formation enthalpies by 0.08 eV per atom and volumes by 1.9% on average. Its competing phases and elements may have used any of our builds. Put on one zero, their energies agreed within 0.13 meV per atom in nine of ten, but about one magnetic run in fifty ended in another state."}, "notes": ["DFT took every step of the relaxation. No distortion of lower symmetry was looked for, except any that an order of spins or orbitals brings, so the crystal may be unstable against one.", "The values with spin–orbit coupling rest on a further run, with no atom moved. All the others leave it out. In our tests on six compounds, our DFT code and VASP differed by 0.01 eV per atom on average in the coupling's effect on the formation energy.", "The hull is built from a list of measured and predicted phases of these elements, in the same method. Most of those were relaxed by a learned potential and then loosely by DFT, which in a few left the potential's cell as it was.", "Without spin–orbit coupling, which lowers free atoms of Tl, Pb, Bi and Po, the cohesive energy is too high.", "The states at the Fermi level are averaged over about 0.1 eV.", "Our list of phases has no other structure of this formula, so none was compared."], "values": {"formation_energy_eV_per_atom": -0.074, "energy_above_hull_meV_per_atom": 41, "cohesive_energy_eV_per_atom": 3.71, "band_gap_eV": 0.0, "states_at_fermi_level_per_eV_per_atom": 0.14, "unenhanced_sommerfeld_coefficient_mJ_per_K2_per_mol_of_atoms": 0.32, "density_g_per_cm3": 5.97, "volume_Å3_per_atom": 24.86, "magnetic_order": "none", "formation_energy_with_spin_orbit_eV_per_atom": -0.063, "band_gap_with_spin_orbit_eV": 0.0, "states_at_fermi_level_with_spin_orbit_per_eV_per_atom": 0.16, "dimensions_of_bonding": 2, "is_polar": true, "nearest_neighbours_Å": {"Si–P": 2.25, "Si–Bi": 2.72}, "neighbours": {"Si": "3 P (1 at 2.25 and 2 at 2.26 Å) and 1 Bi at 2.72 Å [SiP₃Bi tetrahedron, angles 99 to 121°]", "Bi": "1 Si at 2.72 Å and 2 Bi at 3.27 Å", "P": "3 Si (1 at 2.25 and 2 at 2.26 Å)"}, "shortest_distances_of_other_pairs_Å": {"Si–Si": 3.44}, "lowest_mixture_of_other_formulas": [{"formula": "SiP", "space_group": "Cmc2_1", "share_of_atoms": 0.667, "formation_energy_eV_per_atom": -0.172, "structure_is_from": "the Materials Project"}, {"formula": "Bi", "share_of_atoms": 0.333}], "energy_above_that_mixture_meV_per_atom": 41}, "structure": {"cell": {"a": 15.515, "b": 3.457, "c": 6.044, "beta": 113.01}, "sites": [["Si", "4a", 0, 0.2384, 0], ["Bi", "4a", 0.19, 0.1819, 0.1932], ["P", "4a", 0.4277, 0.2396, 0.7597]], "relaxed_in": "r²SCAN+rVV10", "before_relaxation": {"source": "a calculated one from the Alexandria database", "space_group": "Cc", "cell": {"a": 15.504, "b": 3.439, "c": 6.185, "beta": 107.79}, "sites": [["Si", "4a", 0, 0.2348, 0], ["Bi", "4a", 0.1862, 0.1671, 0.1436], ["P", "4a", 0.4297, 0.2361, 0.7761]]}}, "notes_on_the_results": {"notes": ["Through its 3 P, Si shares corners with 6 Si (Si–P–Si 99 to 102°). That count leaves out Bi.", "The strongest bonds, judged by their lengths, form layers, and the shortest contact between those is Bi–P at 3.84 Å.", "The formation energy is relative to diamond Si, rhombohedral Bi and black P (measured enthalpies usually start from red P or else from white P, which lies higher).", "No moments survive from a start with parallel spins."]}, "run_times": {"relaxation_and_ground_state": ["The learned potential PET-MAD, first guess at the structure, which DFT may not use (6 atoms): 20 s on 4 vCPUs (AMD EPYC).", "Our DFT code, r²SCAN+rVV10 single point, 4 runs (6 atoms): from 12 s (240 k-points, light settings) to 14 s (60 k-points, spin-polarised) on 4 vCPUs (Intel Xeon), summing to 52 s.", "Our DFT code, r²SCAN+rVV10 single point, 2 runs (6 atoms, 240 k-points, spin-polarised, light settings): 6 s each on 16 vCPUs.", "Our DFT code, r²SCAN+rVV10 relaxation, 6 runs (6 atoms): from 8 s (135 k-points, 6 steps) to 43 s (288 k-points, 9 steps) on 16 vCPUs, summing to 2.0 min.", "Our DFT code, r²SCAN+rVV10 single point with band energies (6 atoms, 405 k-points, bands at 404 k-points): 13 s on 16 vCPUs (AMD EPYC).", "Our DFT code, r²SCAN+rVV10 single point with density of states (6 atoms, 120 k-points, 960-point k-mesh for the density of states): 7 s on 16 vCPUs (AMD EPYC).", "Our DFT code, r²SCAN+rVV10+SOC single point with density of states (6 atoms, 120 k-points, 960-point k-mesh for the density of states): 22 s on 16 vCPUs (AMD EPYC).", "Together these used 51 vCPU-minutes."]}}